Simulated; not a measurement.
{"material": "amorphous SiO₂/largely crystalline HfO₂ with an oxide layer of 75% Ta and 25% Nb", "family": "dipole layers between amorphous silica and largely crystalline hafnia", "design": {"dopant": "Ta", "codopant": "Nb", "share": 25}, "added_cations_1e14_per_cm2": {"Nb": 1.81, "Ta": 5.44}, "method": "Learned potentials made this structure. NEP89 quenched the two films, and PET-MAD relaxed them, and then, with every mass set to 25 u, melted the middle of the stack at 5000 K, held it at 3200 K for 4.5 ps, cooled it to 1400 K in 9 ps and then to 100 K, and relaxed it. r²SCAN at 500 eV (PAW, Γ point, dipole correction) then relaxed it for up to 12 steps, towards 0.12 eV/Å. Atoms tagged 0 stayed where the potentials put them, and those tagged 2 moved as one body. The undoped stacks' and crystalline oxides' values were calculated beforehand in the DFT code, with the same PAW files. A threshold shift is the vacuum step of a blank, which is the same stack with a layer of HfO₂, less this stack's.", "check_against_measurements": "This method missed its check: for six elements, differences between mean shifts were 0.32 V off, where 0.25 was allowed and predicting no change gives 0.44. That supports a large change's direction, and not its size. The other quantities are unchecked. No measured shift was compared for Nb.", "limits": "There is no silicon channel, gate metal or fixed charge, and the layer was put at the interface by hand. The potentials have no explicit long-range electrostatics. PET-MAD's energies favour large dipoles more than r²SCAN's do, so it probably exaggerates differences between layers. The slab's free faces can set its gap. The melt's height is fixed by an assumed volume for each oxide, which the added thickness mostly repeats.", "note": "This is one small glass. Its step scatters from glass to glass by 0.6 to 1.2 V, depending on the layer, so only the mean of many is a prediction. A state's shares are as the DFT code divides it among the atoms, and another division would give other shares.", "zero_of_the_shifts": "The blank only adds HfO₂ to HfO₂, which should shift nothing, yet its vacuum step lies 0.26 ± 0.05 V from that of the stack with no layer, for an unknown cause. So the zero of these shifts is unsure by about that much, and those from the blank were mostly more negative than the measured ones. This layer's mean shift is negative from the blank and positive from the stack with no layer, so the calculation doesn't show which way it moves a threshold.", "threshold_shift_of_all_cells_V": {"mean": -0.196, "standard_error": 0.076, "cells": 127, "mean_from_the_stack_with_no_layer": 0.067}, "r2SCAN": {"vacuum_step_hafnia_less_silica_eV": 0.585, "slab_gap_eV": 2.832, "highest_filled_state_shares": {"Si": 0.0, "O": 0.94, "Hf": 0.06, "Nb": 0.0, "Ta": 0.0}, "lowest_empty_state_shares": {"Si": 0.0, "O": 0.33, "Hf": 0.07, "Nb": 0.44, "Ta": 0.15}, "threshold_shift_V": -0.982, "largest_force_left_eV_per_angstrom": 0.061, "dopants": {"Nb": {"effective_coordination_number": 4.47, "oxygen_bond_angstrom": 1.903, "share_of_its_oxygens_on_Si": 0.22, "share_of_its_oxygens_on_Hf": 0.78}, "Ta": {"effective_coordination_number": 4.99, "oxygen_bond_angstrom": 1.937, "share_of_its_oxygens_on_Si": 0.25, "share_of_its_oxygens_on_Hf": 0.62}}, "Si_O_Si_bridges": 42, "oxygens_on_one_Si": 13, "O_O_bonds": 0}, "structure_from_the_learned_potentials": {"cell_angstrom": [10.5, 10.5, 31.0], "elements": "Si O O Si Si Si Si O O Si Si O Si O O O O O O Si O O Si O O O O Si O Si O Si O O O O O O Si O O O Si O Si O Si Si O Si O Si Si O O Si O O O O O O O Si O Si O O O O O O O O O O Hf O O O O O O Hf Hf O Hf Hf Hf Hf O Hf O O Hf Hf Hf O O O O O O Hf Hf O O O O O O O Hf O O Hf O O O O O Hf O Hf O O O O O O O Hf O Hf O Hf Hf O O O Hf O Hf Hf O Nb O O O O Nb Ta O O Ta O O Ta Ta O O O O O O Ta O O O O O Ta", "tags": "1110011111001010100011011001101010001010101110000111001010011011011101011112112112111111121112112111212211211121221112212111221212211211211122111111111111111111111111111111", "positions_angstrom": [[9.889, 0.76, 13.252], [4.025, 4.35, 10.837], [0.445, 8.043, 15.645], [3.596, 3.694, 6.791], [5.059, 10.08, 8.611], [7.216, 5.189, 13.291], [0.496, 6.707, 14.777], [3.039, 0.6, 14.927], [9.257, 1.933, 12.276], [1.611, 7.318, 12.045], [6.963, 6.134, 8.379], [6.933, 4.547, 8.669], [10.182, 9.21, 10.997], [4.485, 0.013, 5.401], [3.651, 5.401, 13.202], [4.47, 0.942, 7.915], [2.076, 2.167, 16.762], [0.477, 1.61, 8.058], [4.698, 9.013, 7.463], [1.615, 8.083, 7.25], [1.835, 5.997, 11.086], [10.266, 5.794, 9.508], [4.222, 6.594, 6.744], [4.05, 2.76, 12.91], [8.158, 3.772, 10.805], [10.227, 4.294, 7.4], [6.672, 10.283, 8.778], [3.576, 6.03, 14.674], [3.483, 0.081, 12.487], [5.058, 1.201, 6.398], [5.995, 4.465, 12.577], [3.952, 9.093, 6.0], [10.05, 10.389, 9.893], [4.401, 7.62, 5.463], [2.312, 8.982, 6.041], [0.42, 6.954, 7.178], [0.106, 4.16, 11.61], [8.428, 6.353, 7.676], [4.298, 3.14, 9.795], [5.656, 6.439, 7.487], [1.118, 8.483, 11.021], [4.059, 3.789, 8.339], [4.271, 0.559, 11.174], [3.554, 1.799, 10.383], [7.264, 3.281, 9.562], [4.502, 2.638, 5.947], [7.608, 0.792, 7.879], [0.862, 3.185, 7.875], [8.03, 2.126, 8.75], [7.68, 7.469, 11.116], [9.855, 9.817, 12.452], [0.837, 4.927, 10.372], [9.959, 5.845, 7.917], [2.048, 3.235, 6.775], [9.127, 8.005, 10.7], [10.395, 0.1, 8.312], [6.906, 6.915, 9.812], [1.39, 3.783, 9.302], [3.802, 5.15, 6.143], [4.417, 9.861, 10.067], [4.325, 7.395, 14.919], [8.996, 0.065, 7.45], [0.48, 6.891, 13.166], [4.41, 4.24, 12.396], [0.916, 9.347, 8.051], [9.203, 3.48, 11.99], [5.838, 2.683, 9.952], [6.928, 8.782, 11.697], [6.688, 1.162, 6.563], [2.787, 7.96, 12.936], [2.917, 7.122, 7.659], [7.67, 6.449, 12.396], [3.994, 7.079, 22.655], [1.35, 3.344, 20.951], [1.981, 5.969, 15.191], [6.638, 0.289, 25.599], [3.711, 9.247, 14.205], [0.752, 9.93, 19.174], [8.568, 6.066, 23.959], [8.01, 2.1, 18.655], [9.323, 5.002, 19.975], [9.832, 4.025, 23.218], [4.087, 9.726, 18.752], [9.761, 0.793, 19.654], [0.267, 8.711, 17.558], [6.893, 6.055, 19.869], [2.273, 9.107, 20.165], [5.2, 6.516, 21.207], [0.049, 2.374, 22.309], [5.166, 5.866, 24.469], [9.016, 7.434, 21.722], [5.488, 2.425, 22.733], [9.27, 7.789, 18.432], [3.478, 9.457, 24.427], [5.407, 10.032, 20.529], [10.25, 6.027, 22.663], [7.504, 7.644, 23.253], [1.009, 1.226, 12.744], [4.13, 9.465, 16.341], [5.733, 1.201, 19.519], [6.55, 4.867, 25.443], [9.556, 0.162, 17.529], [0.27, 7.566, 23.723], [5.398, 9.908, 24.409], [2.849, 6.136, 19.009], [6.239, 3.366, 20.952], [7.312, 2.732, 23.509], [6.347, 5.938, 22.761], [3.594, 10.118, 21.51], [8.801, 9.788, 20.622], [1.89, 2.529, 23.344], [1.15, 8.21, 21.44], [2.642, 0.6, 23.171], [5.964, 7.936, 24.579], [5.64, 9.662, 14.078], [8.059, 7.816, 19.928], [1.852, 7.792, 18.39], [6.283, 0.321, 22.792], [4.524, 4.152, 23.446], [3.094, 1.512, 18.987], [3.411, 6.597, 24.971], [2.803, 4.133, 22.296], [1.338, 5.656, 20.207], [5.932, 5.536, 16.902], [8.446, 9.323, 23.87], [9.79, 0.857, 23.314], [1.53, 10.352, 16.841], [8.803, 2.453, 25.548], [7.447, 2.622, 15.967], [1.739, 5.692, 22.936], [4.358, 1.343, 23.995], [7.592, 3.919, 19.663], [3.877, 2.384, 21.48], [8.08, 0.981, 24.429], [4.187, 4.934, 15.768], [10.148, 9.39, 22.46], [8.204, 4.108, 24.644], [9.288, 2.549, 20.73], [0.706, 0.573, 21.334], [6.414, 8.831, 19.132], [2.361, 7.724, 23.727], [1.357, 9.656, 23.475], [4.419, 2.952, 19.554], [2.273, 4.108, 16.463], [10.362, 0.89, 14.852], [2.514, 1.82, 13.611], [5.805, 0.879, 11.756], [9.823, 5.684, 15.202], [1.995, 3.314, 14.528], [10.157, 3.198, 16.099], [0.394, 4.162, 19.461], [5.514, 8.639, 17.42], [3.952, 4.905, 20.601], [6.388, 8.316, 21.533], [6.646, 1.643, 17.387], [4.757, 1.794, 16.933], [6.965, 5.295, 14.908], [6.819, 10.245, 12.838], [0.231, 1.365, 16.648], [0.21, 2.36, 18.494], [6.697, 7.416, 16.671], [8.524, 4.158, 13.368], [1.01, 4.975, 17.769], [8.202, 0.437, 13.803], [3.366, 4.231, 18.207], [8.66, 4.244, 15.737], [5.985, 3.796, 18.265], [8.011, 4.92, 17.319], [6.613, 10.325, 17.026], [4.626, 6.787, 17.839], [3.737, 7.567, 20.166], [3.296, 0.61, 17.35]]}, "structure_after_r2SCAN": {"cell_angstrom": [10.5, 10.5, 31.0], "elements": "Si O O Si Si Si Si O O Si Si O Si O O O O O O Si O O Si O O O O Si O Si O Si O O O O O O Si O O O Si O Si O Si Si O Si O Si Si O O Si O O O O O O O Si O Si O O O O O O O O O O Hf O O O O O O Hf Hf O Hf Hf Hf Hf O Hf O O Hf Hf Hf O O O O O O Hf Hf O O O O O O O Hf O O Hf O O O O O Hf O Hf O O O O O O O Hf O Hf O Hf Hf O O O Hf O Hf Hf O Nb O O O O Nb Ta O O Ta O O Ta Ta O O O O O O Ta O O O O O Ta", "tags": "1110011111001010100011011001101010001010101110000111001010011011011101011112112112111111121112112111212211211121221112212111221212211211211122111111111111111111111111111111", "positions_angstrom": [[9.744, 0.734, 13.22], [3.962, 4.32, 10.83], [0.246, 8.022, 15.598], [3.596, 3.694, 6.791], [5.059, 10.08, 8.611], [7.085, 5.158, 13.269], [0.324, 6.673, 14.756], [2.799, 0.539, 14.874], [9.093, 1.918, 12.265], [1.463, 7.277, 12.059], [6.963, 6.134, 8.379], [6.933, 4.547, 8.669], [10.073, 9.185, 10.982], [4.485, 0.013, 5.401], [3.545, 5.365, 13.193], [4.47, 0.942, 7.915], [1.845, 2.13, 16.731], [0.477, 1.61, 8.058], [4.698, 9.013, 7.463], [1.615, 8.083, 7.25], [1.757, 5.962, 11.114], [10.232, 5.772, 9.51], [4.222, 6.594, 6.744], [3.873, 2.714, 12.882], [8.093, 3.796, 10.795], [10.227, 4.294, 7.4], [6.672, 10.283, 8.778], [3.423, 6.009, 14.658], [3.343, 0.037, 12.438], [5.058, 1.201, 6.398], [5.885, 4.373, 12.582], [3.952, 9.093, 6.0], [10.01, 10.372, 9.878], [4.401, 7.62, 5.463], [2.312, 8.982, 6.041], [0.42, 6.954, 7.178], [0.037, 4.093, 11.593], [8.428, 6.353, 7.676], [4.265, 3.119, 9.791], [5.656, 6.439, 7.487], [0.997, 8.444, 11.025], [4.059, 3.789, 8.339], [4.18, 0.536, 11.166], [3.502, 1.777, 10.34], [7.231, 3.272, 9.552], [4.502, 2.638, 5.947], [7.608, 0.792, 7.879], [0.862, 3.185, 7.875], [8.03, 2.126, 8.75], [7.565, 7.468, 11.118], [9.675, 9.788, 12.419], [0.785, 4.89, 10.383], [9.959, 5.845, 7.917], [2.048, 3.235, 6.775], [9.01, 7.993, 10.672], [10.395, 0.1, 8.312], [6.828, 6.918, 9.794], [1.39, 3.783, 9.302], [3.802, 5.15, 6.143], [4.385, 9.849, 10.048], [4.195, 7.366, 14.901], [8.996, 0.065, 7.45], [0.296, 6.844, 13.137], [4.293, 4.188, 12.404], [0.916, 9.347, 8.051], [9.108, 3.467, 11.99], [5.808, 2.661, 9.934], [6.801, 8.762, 11.713], [6.688, 1.162, 6.563], [2.615, 7.91, 12.975], [2.917, 7.122, 7.659], [7.524, 6.417, 12.364], [3.665, 7.001, 22.6], [1.028, 3.306, 20.898], [1.818, 5.948, 15.151], [6.295, 0.261, 25.545], [3.559, 9.222, 14.196], [0.417, 9.865, 19.153], [8.224, 6.037, 23.905], [7.736, 2.002, 18.625], [9.036, 4.99, 19.937], [9.489, 3.997, 23.163], [3.804, 9.675, 18.704], [9.442, 0.75, 19.593], [-0.016, 8.679, 17.513], [6.568, 6.002, 19.76], [1.98, 9.061, 20.103], [4.887, 6.464, 21.156], [-0.282, 2.348, 22.27], [4.822, 5.837, 24.414], [8.689, 7.396, 21.665], [5.133, 2.424, 22.706], [8.985, 7.76, 18.384], [3.135, 9.429, 24.373], [5.123, 10.012, 20.539], [9.903, 5.997, 22.631], [7.161, 7.615, 23.198], [0.847, 1.185, 12.63], [3.876, 9.424, 16.309], [5.434, 1.153, 19.489], [6.207, 4.839, 25.388], [9.3, 0.129, 17.446], [-0.073, 7.538, 23.668], [5.055, 9.88, 24.354], [2.576, 6.096, 18.948], [5.934, 3.328, 20.917], [6.968, 2.704, 23.455], [6.028, 5.897, 22.704], [3.276, 10.076, 21.463], [8.477, 9.75, 20.561], [1.546, 2.5, 23.289], [0.864, 8.189, 21.396], [2.299, 0.572, 23.117], [5.62, 7.908, 24.525], [5.491, 9.649, 14.082], [7.759, 7.764, 19.862], [1.551, 7.741, 18.348], [5.94, 0.293, 22.737], [4.18, 4.124, 23.391], [2.819, 1.464, 18.973], [3.068, 6.569, 24.916], [2.468, 4.128, 22.238], [1.065, 5.608, 20.143], [5.702, 5.517, 16.943], [8.103, 9.295, 23.816], [9.447, 0.829, 23.26], [1.294, 10.31, 16.855], [8.459, 2.424, 25.494], [7.197, 2.624, 15.918], [1.395, 5.663, 22.882], [4.015, 1.315, 23.941], [7.329, 3.835, 19.654], [3.544, 2.354, 21.442], [7.737, 0.953, 24.375], [4.017, 4.906, 15.749], [9.811, 9.364, 22.415], [7.861, 4.08, 24.59], [8.967, 2.551, 20.666], [0.362, 0.575, 21.284], [6.131, 8.824, 19.109], [2.018, 7.696, 23.672], [1.013, 9.627, 23.421], [4.144, 2.894, 19.532], [2.083, 4.055, 16.424], [10.27, 0.854, 14.787], [2.317, 1.775, 13.566], [5.691, 0.87, 11.779], [9.662, 5.653, 15.21], [1.805, 3.264, 14.482], [9.904, 3.129, 16.04], [0.098, 4.125, 19.416], [5.269, 8.615, 17.394], [3.65, 4.854, 20.557], [6.067, 8.263, 21.482], [6.381, 1.647, 17.324], [4.484, 1.754, 16.867], [6.812, 5.287, 14.877], [6.694, 10.227, 12.862], [0.011, 1.334, 16.616], [-0.061, 2.314, 18.454], [6.475, 7.37, 16.698], [8.418, 4.161, 13.342], [0.794, 4.9, 17.714], [8.074, 0.427, 13.823], [3.17, 4.198, 18.149], [8.446, 4.243, 15.734], [5.764, 3.677, 18.218], [7.804, 4.875, 17.329], [6.337, 10.31, 16.991], [4.36, 6.762, 17.797], [3.436, 7.521, 20.11], [3.053, 0.561, 17.335]]}, "run_times": ["melt and quench of 2 cells with the learned potential PET-MAD, 64 runs (172 atoms): 3,466 to 6,627 s each on 4 vCPUs (AMD EPYC, Intel Xeon).", "r²SCAN relaxation, 128 runs (172 atoms): 137 to 808 s each on 16 vCPUs (AMD EPYC, Intel Xeon).", "HSE06 single point, 4 runs (172 atoms): 474 to 618 s each on 16 vCPUs (AMD EPYC)."]}